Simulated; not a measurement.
{"formula": "FeIr2", "space_group": "I4/mmm", "property": "magnetic ground state among collinear orders", "method": {"name": "r²SCAN", "program": "dft", "known_error": "On metals of V to Ni other than oxides and halides in our tests, it told rightly whether a magnet has a net moment or is an antiferromagnet in 82 of 96, made strong magnets' net moments 14% too large on average, and gave moments to 13 of 22 that have no magnetic order. Its competing phases and elements may have used any of our builds. Put on one zero, their energies agreed within 0.13 meV per atom in nine of ten, but about one magnetic run in fifty ended in another state."}, "notes": ["The moments are spins alone, and a site's is that within a sphere whose radius is about 0.4 of its atom's shortest bond.", "The values with spin–orbit coupling rest on a further run, with no atom moved and the spins started along c. All the others leave it out.", "r²SCAN puts the magnetic metals Cr, Fe and Co too low in energy beside many of their compounds, so one that has been made can seem unstable, most of all where that element is among its competing phases.", "Plain r²SCAN's moments in the antiferromagnetic metals that we tested were about right where the measured ones are large, but 1 to 2 μB too high where those are about 2 μB or less. Plain r²SCAN also gives moments, small or large, to many metals that have no magnetic order."], "caution": "Some of these results are doubtful; see the notes after them.", "structure": {"cell": {"a": 2.722, "c": 10.957}, "sites": [["Fe", "2a", 0, 0, 0], ["Ir", "4e", 0, 0, 0.3379]], "relaxed_in": "r²SCAN", "starting_structure": "a calculated one from the Alexandria database"}, "values": {"magnetic_order": "antiferromagnetic", "kind_of_order_is_decided_in_this_method": true, "net_moment_μB_per_formula_unit": 0.0, "site_moments_μB": {"Fe": [3.0, -3.0], "Ir": [0.09, -0.09]}, "with_spin_orbit": {"sizes_of_spin_moments_μB": {"Fe": 2.98}}, "without_it_on_the_same_k_points": {"sizes_of_spin_moments_μB": {"Fe": 2.99}}, "list_of_orders": [{"order": "the ground state's order (spins opposed in all of the Fe–Fe pairs at 2.71 Å and half at 5.88 Å)", "energy_meV_per_magnetic_atom": -86}, {"order": "spins opposed in half of the Fe–Fe pairs at 2.71 Å and 1/4 at 5.88 Å", "energy_meV_per_magnetic_atom": -51}, {"order": "spins opposed in half of the Fe–Fe pairs at 2.71 Å and half at 5.88 Å", "energy_meV_per_magnetic_atom": -18.4}, {"order": "spins opposed in half of the Fe–Fe pairs at 2.71 Å and 3/4 at 5.88 Å", "energy_meV_per_magnetic_atom": -2.0}, {"order": "parallel spins", "energy_meV_per_magnetic_atom": 0}]}, "ground_state": {"method": "r²SCAN", "program": "dft", "energy_above_hull_meV_per_atom": 70}, "notes_on_the_results": {"notes": ["By their coarse meshes of k-points, the list's energies can be several meV off.", "Another structure of this formula, one from Alexandria in space group C2/m, lies 20 meV per atom below the crystal.", "Spins are opposed in all of the Fe–Fe pairs at 2.72 Å and in none at 3.85 Å. The spins form alternating (110) layers, 1.9 Å apart.", "This is the lowest state found from seven collinear starts. The list's distances and energies, per Fe, are from rougher runs with fewer k-points, on the structure relaxed from parallel spins. With the two compared states relaxed and with the full k-points, this state lies 106 meV per Fe below parallel spins. The list leaves out further states, from +4.3 up."]}}